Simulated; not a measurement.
{"formula": "Tl2CuAsO4", "space_group": "P2_1", "property": "large polarons", "method": {"name": "r²SCAN, by Fröhlich's model and Feynman's solution of it, from the band masses, the Born charges and the vibrations at Γ", "program": "dft", "known_error": "In our tests on six simple semiconductors and halides, the electrons' coupling lay within 20% of the value that follows from measurements in five (listed by Devreese, arXiv:cond-mat/0004497) and was half of it in CuCl (whose measured phonon we took from memory), and holes, edges of d or f bands and compounds of Pb, Bi or Po weren't tested."}, "notes": ["Spin–orbit coupling is left out. Where an edge is made of the levels of Tl or As, other than s levels, it can change that carrier's mass severalfold, and the other values change with the mass.", "Masses are in electron masses, at the polar phonons' energy from each band edge, and α is the Fröhlich coupling. The model leaves out short-range forces, which can trap a carrier whatever its α.", "Here k is in the reciprocal vectors of the cell that is given.", "The remaining notes are on the crystal's structure and ground state.", "r²SCAN binds monovalent Cu in oxides too weakly against divalent Cu and the metal, by about 0.1 eV for each Cu atom in our test against measurement. So it makes Cu₂O unstable against CuO and Cu, though the real one is stable.", "r²SCAN puts Cu's and Ag's filled d levels too high, so such a compound's gap is typically 0.8 to 1.5 eV too narrow, and can close.", "With spin–orbit coupling a gap in r²SCAN is usually too narrow, so it needn't be nearer the real one than the gap without."], "caution": "Some of these results are doubtful; see the notes after them.", "values": {"electron_frohlich_coupling": 3.36, "electron_polaron_binding_meV": 85, "electron_polaron_mass_m_e": 1.8, "hole_frohlich_coupling": 7.72, "hole_polaron_binding_meV": null, "hole_polaron_mass_m_e": null, "mean_longitudinal_polar_phonon_meV": 24}, "structure": {"cell": {"a": 6.283, "b": 5.243, "c": 8.672, "beta": 98.08}, "sites": [["Tl", "2a", 0.1749, -0.0332, 0.1708], ["Tl", "2a", 0.2778, 0.5, 0.5023], ["Cu", "2a", 0.4001, 0.3792, 0.9934], ["As", "2a", 0.2153, 1.003, 0.7658], ["O", "2a", 0.0415, 0.8876, 0.8799], ["O", "2a", 0.1301, 0.959, 0.5751], ["O", "2a", 0.2384, 0.3286, 0.7997], ["O", "2a", 0.5323, 0.3781, 0.1952]], "relaxed_in": "r²SCAN", "starting_structure": "a calculated one from the Materials Project"}, "ground_state": {"method": "r²SCAN", "program": "dft", "energy_above_hull_meV_per_atom": 29, "magnetic_order": "none"}, "notes_on_the_results": {"notes": ["ε∞ is 4.77 and ε₀ is 14.9, and 1/ε∞ − 1/ε₀, as a mean over directions, is 0.140. The longitudinal polar modes that screen most lie between 10 and 99 meV. One mean stands for them only roughly.", "Electrons, at a point near k = (0.5, 0.37, −0.5): the conductivity mass is 0.76, and α uses ⟨√m⟩² = 0.84. Summed over the polar modes, α is 3.36, and with a mean phonon of 24 meV the length √(ħ/2mω) is 13.7 Å. The polaron is bound by 84.7 meV, and its mass is 1.8. With the band's anisotropy, the coupling is taken to add to the polaron's mass as α = 3.84 would in a round band. By direction and band, the masses run from about 0.45 to 2.0 or more, so one mass stands for them only roughly.", "Holes, at the zone-boundary point k = (0, 0, 0.5): the conductivity mass is 3.1, and α uses ⟨√m⟩² = 4.7. Summed over the polar modes, α is 7.72, and with a mean phonon of 24 meV the length √(ħ/2mω) is 5.7 Å. The polaron is bound by 225 meV, and its mass is 720. With the band's anisotropy, the coupling is taken to add to the polaron's mass as α = 11.52 would in a round band. By direction and band, the masses run from about 1.3 to 30 or more, so one mass stands for them only roughly. The polaron's binding and mass count as no value, since so strongly coupled a carrier may well trap itself and hop, which a large polaron's model doesn't describe.", "The remaining notes are on the crystal's structure and ground state.", "The crystal's relaxation moved far from the starting structure.", "Another structure of this formula, one from the Materials Project in space group P2_1/c, lies 11 meV per atom below the crystal."]}, "run_times": {"this_property": ["r²SCAN DFPT Γ-point phonons, permittivity and Born charges with their ground state (16 atoms, 60 k-points, further k-points of its own for the field's response): 43 s on 16 vCPUs (AMD EPYC).", "r²SCAN DFPT Γ-point phonons with their ground state (16 atoms, 210 k-points): 5.2 min on 16 vCPUs (Intel Xeon).", "r²SCAN single point with band energies, 2 runs (16 atoms, 36 k-points): 19 s (bands at 105 k-points) and 27 s (bands at 197 k-points) on 16 vCPUs (AMD EPYC).", "r²SCAN single point with band energies (16 atoms, 36 k-points, bands at 1 k-point): 10 s on 4 vCPUs (AMD EPYC).", "Together these used 1.8 vCPU-hours."]}}